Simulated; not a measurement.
{"formula": "KCu4AsS4", "space_group": "P2_1", "property": "relaxed structure and ground state", "method": {"name": "vdW-DF2", "program": "VASP 6.6.1", "in_general": "The crystal is relaxed with density functional theory in VASP, a plane-wave PAW code, using vdW-DF2, a nonlocal van der Waals functional, with spin. DFT starts from a learned potential's guess (PET-MAD or PET-OMat) where that lies near the starting structure, and from the starting structure too where the guess goes far. A few collinear magnetic orders are tried wherever a moment survives, and the relaxation keeps the starting symmetry unless such an order lowers it. All this is at 0 K, for perfectly ordered crystals, without zero-point energy, spin–orbit coupling or a Hubbard U. VASP gives the energies, forces and stresses, and our own optimiser moves the atoms and the cell, with the stress corrected for the finite cutoff."}, "values": {"volume_Å3_per_atom": 22.71, "density_g_per_cm3": 3.63, "formation_energy_eV_per_atom": -0.474, "band_gap_eV": 1.26, "least_direct_gap_eV": 1.28, "magnetic_order": "none"}, "structure": {"cell": {"a": 6.725, "b": 6.764, "c": 10.267, "beta": 103.48}, "sites": [["K", "2a", 0.1458, 0, 0.132], ["Cu", "2a", 0.1266, 0.6113, 0.3902], ["Cu", "2a", 0.2017, 0.2693, 0.5329], ["Cu", "2a", 0.3632, 0.2368, 0.9046], ["Cu", "2a", 0.4793, 0.99, 0.5086], ["As", "2a", 0.3042, 0.7676, 0.7512], ["S", "2a", 0.0441, 0.5743, 0.6051], ["S", "2a", 0.0964, 1.0183, 0.8103], ["S", "2a", 0.3546, 0.5734, 0.9477], ["S", "2a", 0.444, 0.7499, 0.3554]], "relaxed_in": "vdW-DF2", "starting_structure": "a measured one from the Crystallography Open Database", "before_relaxation": {"space_group": "P2_1", "cell": {"a": 6.616, "b": 6.387, "c": 9.557, "beta": 103.38}, "sites": [["K", "2a", 0.1787, 0, 0.1367], ["Cu", "2a", 0.1379, 0.4965, 0.3891], ["Cu", "2a", 0.2065, 0.1414, 0.5634], ["Cu", "2a", 0.426, 0.1211, 0.8755], ["Cu", "2a", 0.4773, 0.8515, 0.5144], ["As", "2a", 0.2947, 0.6365, 0.7478], ["S", "2a", 0.035, 0.4436, 0.6034], ["S", "2a", 0.1169, 0.9042, 0.8069], ["S", "2a", 0.3341, 0.4398, 0.9491], ["S", "2a", 0.4385, 0.6191, 0.3415]]}}, "measured": ["Measured at an unlisted temperature: a = 6.616 Å, b = 6.387 Å, c = 9.557 Å and β = 103.38° (Yao et al., Journal of Solid State Chemistry, 2012; COD 1562758). The relaxed volume is 15.6% larger. In the measured cell, the relaxed fractional coordinates put the farthest atom 0.76 Å from its measured place. One K atom's 2 nearest As in the measured crystal lie at a mean of 3.59 Å, and in the relaxed one the same atoms lie at a mean of 3.99 Å. One Cu atom's 4 nearest S in the measured crystal lie at a mean of 2.37 Å, and in the relaxed one the same atoms lie at a mean of 2.58 Å. Either the calculation or the measurement may be at fault, since published coordinates are often much less sure than the cell."], "notes_on_the_results": {"notes": ["Relaxed KCu₄AsS₄: space group P2_1, 20 atoms in the primitive cell, 22.71 Å³ per atom, 3.63 g/cm³", "Neighbours: K has 8 S at 3.16 to 3.97 Å, 5 Cu at 3.43 to 3.99 Å and 2 As at 3.95 and 4.04 Å [1 more As at 4.56 Å]. Cu1 has 3 S (1 at 2.33, 1 at 2.41 and 1 at 2.43 Å) and 3 Cu (1 at 2.72, 1 at 2.73 and 1 at 2.74 Å). Cu2 has 3 S (1 at 2.32, 1 at 2.40 and 1 at 2.51 Å) and 4 Cu (1 at 2.71, 1 at 2.72 and 2 at 2.73 Å). Cu3 has 4 S (3 at 2.32 to 2.40 and 1 at 3.23 Å) [CuS₄, with angles of 95 to 130°]. Cu4 has 2 S at 2.23 Å (170° apart), 3 Cu (1 at 2.71, 1 at 2.73 and 1 at 2.74 Å) and 1 As at 3.35 Å [1 more As at 3.82 Å]. As has 3 S (2 at 2.36 and 1 at 2.41 Å), 8 Cu at 3.35 to 3.93 Å and 2 K at 3.95 and 4.04 Å. S1 has 3 Cu (1 at 2.32, 1 at 2.41 and 1 at 2.51 Å), 1 As at 2.41 Å and 1 K at 3.28 Å. S2 has 2 Cu at 2.33 and 2.35 Å, 1 As at 2.36 Å and 3 K (1 at 3.24, 1 at 3.75 and 1 at 3.97 Å). S3 has 2 Cu at 2.32 and 2.40 Å, 1 As at 2.36 Å and 3 K (1 at 3.31, 1 at 3.67 and 1 at 3.89 Å). S4 has 5 Cu (4 at 2.23 to 2.43 and 1 at 3.23 Å) and 1 K at 3.16 Å.", "DFT ends in this structure both from the starting structure and from a learned potential's guess.", "Formation energy: −0.474 eV per atom, from bcc K (space group Im-3m), fcc Cu (space group Fm-3m), grey As (space group R-3m) and orthorhombic S₈ (space group Fddd).", "Magnetism: no moments survive from a start with parallel spins.", "Band gap (vdW-DF2): 1.26 eV, indirect, from a point near k = (0.35, 0, −0.37) to a point near k = (0.18, 0, −0.21). At their nearest, the two edges' k-points lie 0.18 Å⁻¹ apart. The least direct gap is 1.28 eV, at a point near k = (0.18, 0, −0.21). Here k is in the reciprocal axes of the conventional cell."]}, "run_times": {"this_calculation": ["VASP, vdW-DF2 single point, 3 runs (20 atoms): from 59 s to 92 s (both of those: 12 k-points, spin-polarised, light settings) on 32 vCPUs, summing to 4.0 min.", "The learned potential PET-OMat, finite-difference Hessian to precondition DFT's relaxation, 3 runs (20 atoms): 11 to 14 s each on 4 vCPUs (AMD EPYC), summing to 39 s.", "VASP, vdW-DF2 relaxation, 3 runs (20 atoms, 12 k-points): from 3.4 min (3 steps) to 8.6 min (13 steps) on 32 vCPUs, summing to 19 min.", "VASP, vdW-DF2 single point with band energies (20 atoms, 24 k-points, bands at 107 k-points): 5.7 min on 32 vCPUs (AMD EPYC).", "Together these used 15 vCPU-hours."]}}